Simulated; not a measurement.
{"what": "The passage of one H atom through graphene with a divacancy whose 4 rim atoms are replaced by O.", "series": ["Non-metal atoms through graphene with a divacancy whose 4 rim atoms are replaced by O (the atom changes)", "H atoms through openings in graphene (the opening changes)"], "method": "Plane-wave PAW DFT in VASP 6.6.1, with Gaussian smearing of 0.05 eV, and a correction of the energy for the cell's dipole. Structures, and every value that names no other method, are from r²SCAN+rVV10 on a shifted 2×2 k-mesh, at its own lattice constant. Structures, paths and vibrations are on quicker settings (450 eV, coarser grids and softer datasets), and the values under energies are single points at 500 eV. At each minimum and top the next lower total moment was tried too. So was the next higher, if the free guest and the empty sheet have that much, if moments were opposed, or if the gap for turning a spin was under 1.2 eV. Where a low-lying state had two or more unpaired electrons on separate atoms, one start with those opposed was tried as well. The values of HSE06+D3(BJ), rev-vdW-DF2, RPBE+D3(0) are single points at those structures, from r²SCAN+rVV10's lowest spin state and any of another total within 0.4 eV, and not their own minima or saddles. D3 is added by the library dftd3, with no three-body term. Each value under energies includes the change that r²SCAN+rVV10 gave on a shifted 4×4 k-mesh. The periodic cell is neutral, with one guest, and the sheet free-standing, with no substrate or field. Spin is collinear, with no spin–orbit coupling. Energies are static, with no zero-point or thermal terms, except where they say so.", "search": "The learned potential PET-MAD-S 1.6 proposed the structures: it dropped the atom on up to ten spots of each face (or of one, where they're alike) and put it at 16 random places in the sheet, all within 2.5 Å of the defect's middle, and relaxed 1 way through, of which 1 had its minima relaxed in DFT. The minima and tops given here were then relaxed in r²SCAN+rVV10, with every atom free and the cell fixed, by our own optimiser. A hop's images were roughly relaxed across it, each with a spring to its proposed place, and its saddle was then converged with no spring. A saddle's order was tested only in the guest's own vibrations. The atom was also dropped into the widest channel in r²SCAN+rVV10 itself, and straight over the potential's best landing if that lay within the sheet and no other drop had reached it. The potential disfavours an unbonded atom, so DFT also tried it in the widest straight channel, which promised no lower way. The path is the lowest over all those hops, which may be joined through copies by symmetry. Hops that looked far lower than the highest weren't climbed. No path was tried on which the atom stays behind in place of one of the sheet's, or carries one away, so a lower route may exist.", "lab_check": "This kind missed its only measured barrier: r²SCAN+rVV10 gives 4.2 eV for H through flat graphene, four times the 1.0 eV that one lab infers for it (Sun et al., arXiv:1912.09220), perhaps of another process. H's binding to graphene is within 3% of a value inferred from its lifetime on graphite, and Si's bond in graphene's vacancy within 4% of its imaged length. Six of seven observed sites or moments are right. The exception is H on h-BN, which is seen on B in a thin film, and here rests unbonded. Nothing is checked for the chalcogenides, or for a barrier at a defect.", "known_errors": "The search can miss a lower path or minimum. Two random cases that were searched again, harder and from another seed, gave the same within 1 meV, which is too few to say how often. The cell's size is still untested for atoms. The other functionals are at the main one's lattice constant, so part of their spread is strain. In graphene and h-BN, RPBE gains about 0.8 eV for each Å by which the sheet's bonds lengthen in all, which can be most of a low barrier, and rev-vdW-DF2 a third of that. ", "definitions": "A minimum counts if the guest has pulled none of the sheet's atoms from its place and lies within 3.3 Å of the defect's axis, or else only where no other was found. A landing is the lowest such one that an atom dropped from that side relaxed into, which can lie within the sheet, or any lower one on the paths at over 0.5 Å from the middle on that side, if the way from there has the same top. A barrier is the path's top over that landing, so it leaves out the energy to get away again afterwards. The binding energy is the free atom's and the empty sheet's, less that of the deepest minimum that counts, which needn't lie on the path. A height is over the sheet's middle plane, as that lies about the atom. ", "empty_sheet": {"cell": "C66O4", "lattice_constant_A": 2.456, "faces_are_alike": true, "widest_straight_channel_radius_to_the_nuclei_A": 1.9, "buckling_A": 0.0, "cell_moment_muB": 0, "about": "It was relaxed from the lowest form that an earlier search, in our DFT code, had found from starts near the plain cut. One whose atoms have hopped to other sites could be lower.", "largest_move_as_the_opening_relaxed_A": 0.1}, "free_atom_moment_muB": {"r²SCAN+rVV10": 1.0, "HSE06+D3(BJ)": 1.0, "rev-vdW-DF2": 1.0, "RPBE+D3(0)": 1.0}, "outcome": "There is no barrier to give, as no path gave a reliable top. The roughly relaxed images of a path with no reliable top rise to about 2.4 eV over the upper landing, in r²SCAN+rVV10 on the quicker settings, though they may have skipped a higher point, or lie over a lower way.", "energies": {"binding_energy_eV": {"r²SCAN+rVV10": 2.19, "HSE06+D3(BJ)": 2.18, "rev-vdW-DF2": 2.27, "RPBE+D3(0)": 2.15}, "deepest_minimum_over_half_a_molecule_of_H₂_eV": {"r²SCAN+rVV10": 0.14, "HSE06+D3(BJ)": 0.08, "rev-vdW-DF2": 0.15, "RPBE+D3(0)": 0.13}, "deepest_minimum_over_an_adatom_on_the_perfect_sheet_eV": {"r²SCAN+rVV10": -1.34, "HSE06+D3(BJ)": -1.41, "rev-vdW-DF2": -1.32, "RPBE+D3(0)": -1.32}}, "landing_from_above": {"height_A": 1.4, "nearest_neighbours_A": {"C": [1.11]}, "moment_in_the_guest's_paw_sphere_muB": 0.01, "guest_bader_charge_e": 0.06, "largest_move_of_a_sheet_atom_A": 0.41, "cell_moment_muB": {"HSE06+D3(BJ)": 1.0, "rev-vdW-DF2": 0.0, "RPBE+D3(0)": 0.0}}, "held_in_the_widest_channel": {"about": "In r²SCAN+rVV10 on the quicker settings, with the atom held at the height at which that is narrowest, and all else roughly relaxed on a spring. It needn't be a minimum or a saddle.", "over_the_free_atom_eV": 0.93}, "path": {"about": "From above to below, in r²SCAN+rVV10 on the quicker settings and the coarser mesh. Energies count from the landing from above, and the images' include the smearing's entropy. Images are only roughly relaxed, on springs, and can lie a few per cent over a saddle. Of two humps in a hop that mirror each other only one was climbed.", "steps": [{"minimum_eV": 0.0, "height_A": 1.4, "nearest_neighbours_A": {"C": [1.11]}}, {"hop": "it gave no reliable top"}, {"minimum_eV": 1.72, "height_A": 0.01, "nearest_neighbours_A": {"O": [1.01]}}, {"hop": "it gave no reliable top"}, {"minimum_eV": 0.0, "height_A": -1.4, "nearest_neighbours_A": {"C": [1.11]}}], "crosses_this_far_from_the_axis_A": 1.0}, "structures": {"about": "Cartesian positions in Å, from r²SCAN+rVV10, of the guest and then of 24 of the sheet's atoms about its way.", "cell": [[14.737, 0.0, 0.0], [-7.368, 12.762, 0.0], [0.0, 0.0, 14.0]], "empty": ["C -1.78 2.49 0.00", "O -0.58 1.81 0.00", "C -3.06 4.60 0.00", "C -1.82 3.89 0.00", "O 0.58 -1.81 0.00", "C 1.78 -2.49 0.00", "O 1.86 0.40 0.00", "C 3.05 -0.30 0.00", "C 0.63 2.49 0.00", "C 1.84 1.79 0.00", "C -0.60 4.62 0.00", "C 0.63 3.90 0.00", "C 3.07 2.50 0.00", "C 1.85 4.62 0.00", "C -4.28 -0.37 0.00", "C -4.30 -1.79 0.00", "C -3.07 -2.50 0.00", "C -3.05 0.30 0.00", "O -1.86 -0.40 0.00", "C -4.25 2.45 0.00", "C -2.99 1.72 0.00", "C -4.27 3.88 0.00", "C -1.84 -1.79 0.00", "C -0.63 -2.49 0.00"], "landing_from_above": ["H -1.50 2.34 1.48", "C -1.72 2.45 0.40", "O -0.57 1.83 -0.27", "C -3.04 4.60 0.06", "C -1.82 3.92 0.10", "O 0.57 -1.81 0.04", "C 1.78 -2.48 0.00", "O 1.86 0.41 -0.13", "C 3.05 -0.30 -0.08", "C 0.62 2.48 -0.09", "C 1.85 1.79 -0.09", "C -0.61 4.62 0.01", "C 0.63 3.90 0.00", "C 3.07 2.50 -0.05", "C 1.85 4.61 0.01", "C -4.29 -0.38 0.01", "C -4.31 -1.79 0.01", "C -3.07 -2.50 0.03", "C -3.05 0.31 0.08", "O -1.86 -0.41 0.14", "C -4.24 2.44 0.07", "C -3.00 1.70 0.12", "C -4.27 3.87 0.08", "C -1.85 -1.78 0.07", "C -0.63 -2.49 0.05"]}, "run_times": ["r²SCAN+rVV10 relaxations of the perfect sheet's unit in VASP, at eight lattice constants (2 atoms): 292 s on 8 vCPUs (AMD EPYC).", "r²SCAN+rVV10 relaxation in VASP, with any trials of other spin states, 7 runs (70 to 71 atoms): 1,298 to 4,286 s each on 16 vCPUs (AMD EPYC).", "a search for resting places and paths, by the learned potential PET-MAD-S 1.6 (71 atoms): 408 s on 8 vCPUs (AMD EPYC).", "r²SCAN+rVV10 relaxation of one image across its path, in VASP, 31 runs (71 atoms): 735 to 8,988 s each on 16 vCPUs (AMD EPYC, Intel Xeon).", "r²SCAN+rVV10 search for a saddle in VASP, which didn't settle, 2 runs (71 atoms): 2,570 to 10,782 s each on 16 vCPUs (AMD EPYC).", "r²SCAN+rVV10 search for a saddle in VASP, with the guest's vibrations and any trials of other spin states there (71 atoms): 16,958 s on 16 vCPUs (AMD EPYC).", "single points in VASP, with any trials of other spin states, by r²SCAN+rVV10, rev-vdW-DF2, RPBE+D3(0), 2 runs (70 to 71 atoms): 3,358 to 8,169 s each on 16 vCPUs (AMD EPYC).", "single points in VASP, with any trials of other spin states, by r²SCAN+rVV10, HSE06+D3(BJ), 2 runs (70 to 71 atoms): 3,445 to 3,707 s each on 32 vCPUs (AMD EPYC).", "single points in VASP, with any trials of other spin states, by r²SCAN+rVV10, rev-vdW-DF2, RPBE+D3(0), 2 runs (1 to 2 atoms): 145 to 283 s each on 8 vCPUs (AMD EPYC, Intel Xeon).", "single points in VASP, with any trials of other spin states, by r²SCAN+rVV10, HSE06+D3(BJ), 2 runs (1 to 2 atoms): 103 to 165 s each on 8 vCPUs (AMD EPYC, Intel Xeon).", "single points in VASP, with any trials of other spin states, by r²SCAN+rVV10 (1 atoms): 94 s on 8 vCPUs (AMD EPYC).", "r²SCAN+rVV10 relaxation in VASP, with any trials of other spin states (2 atoms): 126 s on 8 vCPUs (AMD EPYC)."]}